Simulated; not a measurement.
{"material": "HfO2 with Ce on 6.25% of the cation sites, as a (111) film at 0% biaxial strain", "wanted": "its permittivity, stiffness and piezoelectric constants", "series": ["Fluorite oxides with 2 Ce on cation sites, in a cell of 32 formula units, as a (111) film at 0% strain: the host changes", "HfO2 with 2 X on cation sites, in a cell of 32 formula units, as a (111) film at 0% strain: the element X changes", "HfO2 with n Ce on cation sites, in a cell of 32 formula units, as a (111) film at 0% strain: the number n changes", "HfO2 with 2 Ce on cation sites, in a cell of 32 formula units, as a (111) film: the strain changes"], "method": "Plane-wave PAW DFT in our DFT code, at 0 K, in a neutral periodic cell of 32 formula units, Hf30Ce2O64, with a smooth cutoff centred at 570 eV (510 in HSE06). Structures were searched with the learned potential PET-MAD, and relaxed on the forces of r²SCAN+rVV10. The cations are in one fixed quasi-random arrangement. The search for the tetragonal phase leans against forms in which Hf and Zr lose their eighth bond, so such a form can lie lower. The film is a bulk cell with no surfaces, whose plane is held at this strain from the same composition's stress-free polar phase (positive is tensile). It can stretch and shear out of that plane. The other phases are clamped to that plane, each in the lowest of the orientations that fit it best. One that wasn't found may last in an orientation that fits less well. Values in r²SCAN, PBEsol and LDA are each relaxed again in that functional, on its own lattice. Gaps are between the last filled and the first empty level on four k-points that include Γ, after a search for lower electronic states, and HSE06's are on the r²SCAN+rVV10 structures. Optical permittivities and Born charges are by perturbation theory, on k-points that our DFT code refines. The ions' harmonic response, the stiffness and the Berry phases are by finite differences on the k-point (¼, ¼, ¼).", "definitions": "Permittivities are relative and at fixed strain, stiffnesses are at fixed field, and piezoelectric constants are the proper ones. All are those of one domain, with no part from moving walls, hopping defects or a change of phase. Axes 1, 2 and 3 are x, y and z, which lie along or near each cell's a, b and c. In the polar phase a is the long axis, and c points along the polarisation as counted from the fluorite structure. The tetragonal phase has a cell like the fluorite's, and its fourfold axis is that of its largest shift, which is usually a. d33f is along the normal of the film, with the plane across it clamped. A mean is a third of the trace. Stiffnesses are the slopes of the stress in the strained state, and C13 is that of σ3. The effective polar frequency is that at which one vibration with all the Born charges' strength would give the ions' part of the permittivity. The shifts are means along axis 3, for a field or a strain along it, and linearity is tested only there. Coordinations are Hoppe's effective ones.", "known_errors": ["Mean errors of r²SCAN+rVV10 against measurements at room temperature, with marks that were set beforehand: monoclinic and polar fluorites' static permittivity, 17% on 4 values (mark 25%); bulk yttria-stabilised zirconia's static permittivity, 21% on 4 values (mark 20%) and 44% on 1 change with doping, which misses; doped tetragonal and cubic films' static permittivity, 41% on 6 values (mark 25%), which misses; yttria-stabilised zirconia's optical permittivity, 9% on 1 value (mark 10%).", "For HfO2 and its alloys alone, the sizes were off by these amounts: static permittivity −31 to +145% (8 values).", "For ZrO2 and its alloys alone, the sizes were off by these amounts: static permittivity −11 to +27% (6 values); optical permittivity +9% (1 value).", "Laboratories differ by up to about half on these permittivities. Stiffnesses, piezoelectric constants, strained films and uncompensated vacancies weren't checked against measurements.", "Against denser k-meshes, in one or two doped cells, the semilocal permittivities, stiffnesses and e33 moved by 0.2% at most, and the shears' e by under 2%, but the one k-point splits tetragonal HfO2's two equal principal values by up to 6%.", "In 16 polar cells VASP, along our DFT code's patterns of shifts, differed on average by 2.9% in the ions' part of ε33, 3.7% in e33 and 0.6% in C33.", "In 3 doped hafnias, the standard deviation between two or three quasi-random arrangements was 0 to 2% in the monoclinic phase's mean static permittivity, 1 to 5% in the polar one's, 18 to 39% in the tetragonal one's and 7 to 43% in e33.", "In 5 doped zirconias, the standard deviation between two or three quasi-random arrangements was 0 to 1% in the monoclinic phase's mean static permittivity, 1 to 10% in the polar one's, 2 to 7% in the tetragonal one's and 3 to 32% in e33."], "doubts": ["Some of these results are doubtful; see the notes after them."], "phases": {"polar orthorhombic (Pca2₁)": {"mean_static_permittivity": {"r²SCAN+rVV10": 22.2, "r²SCAN": 22.9, "PBEsol": 23.6, "LDA": 22.4}, "static_permittivity_normal_to_the_film": {"r²SCAN+rVV10": 22.3, "r²SCAN": 23.1, "PBEsol": 23.7, "LDA": 22.4}, "static_permittivity_11_22_33": {"r²SCAN+rVV10": [19.7, 24.0, 22.9], "r²SCAN": [20.2, 24.9, 23.6], "PBEsol": [21.0, 26.0, 24.0], "LDA": [20.0, 24.6, 22.6]}, "mean_optical_permittivity": {"r²SCAN+rVV10": 4.88, "r²SCAN": 4.86, "PBEsol": 5.32, "LDA": 5.34}, "e33_C_per_m2": {"r²SCAN+rVV10": -1.45, "r²SCAN": -1.31, "PBEsol": -1.37, "LDA": -1.51}, "e31_C_per_m2": {"r²SCAN+rVV10": -1.54, "r²SCAN": -1.8, "PBEsol": -1.49, "LDA": -1.22}, "e32_C_per_m2": {"r²SCAN+rVV10": -1.44, "r²SCAN": -1.45, "PBEsol": -1.39, "LDA": -1.35}, "e15_C_per_m2": {"r²SCAN+rVV10": -0.2, "r²SCAN": -0.26, "PBEsol": -0.19, "LDA": -0.11}, "e24_C_per_m2": {"r²SCAN+rVV10": 0.64, "r²SCAN": 0.63, "PBEsol": 0.69, "LDA": 0.72}, "d33f_pm_per_V": {"r²SCAN+rVV10": -2.26, "r²SCAN": -2.54, "PBEsol": -2.19, "LDA": -1.82}, "C11_C22_C33_GPa": {"r²SCAN+rVV10": [393, 408, 397], "r²SCAN": [370, 406, 400], "PBEsol": [376, 391, 381], "LDA": [413, 410, 395]}, "C23_C13_C12_GPa": {"r²SCAN+rVV10": [136, 120, 156], "r²SCAN": [135, 111, 145], "PBEsol": [133, 119, 151], "LDA": [143, 136, 170]}, "C44_C55_C66_GPa": {"r²SCAN+rVV10": [95, 93, 133], "r²SCAN": [93, 87, 128], "PBEsol": [88, 86, 125], "LDA": [93, 95, 135]}, "gap_eV": {"r²SCAN+rVV10": 2.38, "r²SCAN": 2.33, "PBEsol": 2.09, "LDA": 2.15, "HSE06": 4.01}, "lattice_constants_A": {"r²SCAN+rVV10": [5.248, 5.051, 5.077], "r²SCAN": [5.264, 5.063, 5.093], "PBEsol": [5.244, 5.05, 5.074], "LDA": [5.196, 5.011, 5.031]}, "what_explains_them_in_r²SCAN+rVV10": {"volume_per_cation_site_A3": 33.64, "density_g_per_cm3": 10.272, "by_element": {"Ce": {"coordination": 6.7, "bond_A": 2.261, "bader_charge_e": 2.41, "mean_born_charge_e": 5.46, "shift_against_O_pm_per_MV_per_cm": 0.97, "shift_against_O_pm_per_percent_of_strain": -1.68}, "Hf": {"coordination": 6.8, "bond_A": 2.135, "bader_charge_e": 2.73, "mean_born_charge_e": 5.24, "shift_against_O_pm_per_MV_per_cm": 0.71, "shift_against_O_pm_per_percent_of_strain": -1.02}, "O": {"coordination": 3.4, "bond_A": 2.139, "bader_charge_e": -1.36, "mean_born_charge_e": -2.63}}, "mean_stress_in_the_plane_GPa": 0.3, "anions'_mean_polar_shift_A": 0.279, "effective_polar_frequency_per_cm": 302, "ions'_part_of_the_permittivity_33": {"linear": 18.1, "between fields of ±1 MV/cm": 18.1}, "with_the_ions_clamped": {"e33_C_per_m2": 0.63, "C33_GPa": 444}, "ions'_part_of_e33_C_per_m2": {"linear": -2.07, "between strains of ±0.5%": -2.07}}}, "tetragonal (P4₂/nmc)": {"orientation": "It has its fourfold axis at about 55° to the film's normal.", "mean_static_permittivity": {"r²SCAN+rVV10": 77.7, "r²SCAN": 119.1, "PBEsol": 78.4, "LDA": 53.3}, "static_permittivity_normal_to_the_film": {"r²SCAN+rVV10": 88.4, "r²SCAN": 140.2, "PBEsol": 85.9, "LDA": 55.2}, "static_permittivity's_principal_values": {"r²SCAN+rVV10": [18.3, 88.6, 126.1], "r²SCAN": [18.3, 134.0, 205.1], "PBEsol": [19.6, 92.6, 122.9], "LDA": [19.7, 62.9, 77.2]}, "mean_optical_permittivity": {"r²SCAN+rVV10": 4.91, "r²SCAN": 4.89, "PBEsol": 5.37, "LDA": 5.4}, "gap_eV": {"r²SCAN+rVV10": 2.73, "r²SCAN": 2.67, "PBEsol": 2.43, "LDA": 2.48, "HSE06": 4.26}, "lattice_constants_A": {"r²SCAN+rVV10": [5.203, 5.068, 5.073], "r²SCAN": [5.226, 5.08, 5.085], "PBEsol": [5.191, 5.065, 5.071], "LDA": [5.13, 5.024, 5.031]}, "share_of_Hf_and_Zr_with_eight_bonds_of_those_that_vacancies_allow": {"r²SCAN+rVV10": 1.0, "r²SCAN": 1.0, "PBEsol": 1.0, "LDA": 1.0}, "what_explains_them_in_r²SCAN+rVV10": {"angles_deg": [89.8, 90.5, 90.3], "volume_per_cation_site_A3": 33.44, "density_g_per_cm3": 10.333, "by_element": {"Ce": {"coordination": 7.5, "bond_A": 2.29, "bader_charge_e": 2.42, "mean_born_charge_e": 5.34, "shift_against_O_pm_per_MV_per_cm": 2.7}, "Hf": {"coordination": 6.6, "bond_A": 2.14, "bader_charge_e": 2.74, "mean_born_charge_e": 5.3, "shift_against_O_pm_per_MV_per_cm": 4.19}, "O": {"coordination": 3.3, "bond_A": 2.149, "bader_charge_e": -1.36, "mean_born_charge_e": -2.65}}, "mean_stress_in_the_plane_GPa": 0.2, "anions'_mean_tetragonal_shift_along_a_b_c_A": [0.26, 0.0, 0.04], "effective_polar_frequency_per_cm": 148, "ions'_part_of_the_permittivity_33": {"linear": 101.4, "between fields of ±1 MV/cm": 99.4}}}, "monoclinic (P2₁/c)": {"orientation": "It has its long axis (when stress-free) at about 55° to the film's normal, its twofold axis at about 55° to the film's normal and the normal within its acute angle.", "mean_static_permittivity": {"r²SCAN+rVV10": 34.2, "r²SCAN": 29.5, "PBEsol": 31.6}, "static_permittivity_normal_to_the_film": {"r²SCAN+rVV10": 25.1, "r²SCAN": 23.3, "PBEsol": 25.0}, "static_permittivity's_principal_values": {"r²SCAN+rVV10": [16.6, 24.5, 61.4], "r²SCAN": [16.7, 25.0, 46.8], "PBEsol": [17.4, 25.4, 52.0]}, "mean_optical_permittivity": {"r²SCAN+rVV10": 4.7, "r²SCAN": 4.67, "PBEsol": 5.11}, "gap_eV": {"r²SCAN+rVV10": 2.52, "r²SCAN": 2.45, "PBEsol": 2.23, "HSE06": 4.16}, "lattice_constants_A": {"r²SCAN+rVV10": [5.067, 5.184, 5.402], "r²SCAN": [5.078, 5.199, 5.427], "PBEsol": [5.067, 5.184, 5.402]}, "no_value": {"LDA": "It relaxed to a structure nearer to the polar phase. It ended 0.38 Å rms from the pure polar phase, with 8 atoms over 0.7 Å from its sites, and 47% of the way to the monoclinic phase."}, "what_explains_them_in_r²SCAN+rVV10": {"angles_deg": [85.0, 88.4, 90.5], "volume_per_cation_site_A3": 35.32, "density_g_per_cm3": 9.783, "by_element": {"Ce": {"coordination": 6.3, "bond_A": 2.255, "bader_charge_e": 2.42, "mean_born_charge_e": 5.38, "shift_against_O_pm_per_MV_per_cm": 0.63}, "Hf": {"coordination": 6.2, "bond_A": 2.114, "bader_charge_e": 2.73, "mean_born_charge_e": 5.24, "shift_against_O_pm_per_MV_per_cm": 0.56}, "O": {"coordination": 3.2, "bond_A": 2.123, "bader_charge_e": -1.36, "mean_born_charge_e": -2.62}}, "mean_stress_in_the_plane_GPa": 2.3, "effective_polar_frequency_per_cm": 229, "ions'_part_of_the_permittivity_33": {"linear": 14.4, "between fields of ±1 MV/cm": 14.4}}}}, "r²SCAN+rVV10_structure_of_the_polar_phase": {"cell_A": [[10.496, 0.009, 0.008], [-0.007, 10.101, 0.008], [-0.007, 0.009, 10.153]], "fractional_positions": {"Ce": "0.9897 0.9993 0.9947; 0.7596 0.4975 0.7459", "Hf": "0.9842 0.9903 0.5003; 0.0181 0.7566 0.7475; 0.0174 0.7574 0.2489; 0.9849 0.4899 0.0024; 0.9861 0.4905 0.4963; 0.0169 0.2613 0.7485; 0.0157 0.2611 0.2544; 0.7625 0.9901 0.7464; 0.7666 0.9903 0.2521; 0.7337 0.7620 0.0053; 0.7335 0.7604 0.4974; 0.7664 0.4917 0.2493; 0.7316 0.2599 0.0001; 0.7329 0.2540 0.4966; 0.4829 0.9923 0.0021; 0.4825 0.9895 0.5001; 0.5143 0.7608 0.7531; 0.5158 0.7583 0.2498; 0.4837 0.4918 0.0018; 0.4836 0.4892 0.5003; 0.5137 0.2540 0.7499; 0.5161 0.2580 0.2501; 0.2660 0.9897 0.7505; 0.2668 0.9912 0.2515; 0.2362 0.7547 0.0000; 0.2338 0.7573 0.4998; 0.2673 0.4902 0.7498; 0.2675 0.4915 0.2524; 0.2354 0.2626 0.0026; 0.2343 0.2564 0.5002", "O": "0.8634 0.8534 0.8714; 0.8828 0.8524 0.6239; 0.8680 0.8547 0.3757; 0.8782 0.8501 0.1297; 0.9397 0.5912 0.8230; 0.8229 0.5919 0.5535; 0.9373 0.5861 0.3130; 0.8149 0.5879 0.0656; 0.8736 0.3465 0.8793; 0.8855 0.3514 0.6195; 0.8660 0.3551 0.3746; 0.8830 0.3567 0.1275; 0.9285 0.0895 0.7995; 0.8124 0.0836 0.5609; 0.9346 0.0893 0.3181; 0.8106 0.0938 0.0749; 0.6149 0.8997 0.8766; 0.6305 0.8906 0.6249; 0.6162 0.8934 0.3761; 0.6319 0.8969 0.1272; 0.6794 0.6712 0.8286; 0.5743 0.6507 0.5795; 0.6843 0.6613 0.3185; 0.5665 0.6601 0.0723; 0.6086 0.3865 0.8789; 0.6269 0.3835 0.6190; 0.6168 0.3943 0.3733; 0.6332 0.3951 0.1253; 0.6826 0.1594 0.8192; 0.5663 0.1535 0.5713; 0.6819 0.1592 0.3192; 0.5636 0.1612 0.0704; 0.3678 0.8546 0.8756; 0.3827 0.8535 0.6249; 0.3662 0.8544 0.3751; 0.3855 0.8558 0.1251; 0.4353 0.5888 0.8218; 0.3190 0.5894 0.5698; 0.4348 0.5902 0.3221; 0.3181 0.5893 0.0727; 0.3647 0.3546 0.8746; 0.3824 0.3533 0.6248; 0.3673 0.3544 0.3753; 0.3835 0.3557 0.1258; 0.4295 0.0892 0.8214; 0.3163 0.0889 0.5723; 0.4335 0.0894 0.3213; 0.3138 0.0901 0.0714; 0.1235 0.8853 0.8692; 0.1334 0.8940 0.6233; 0.1164 0.8936 0.3752; 0.1411 0.8867 0.1289; 0.1865 0.6569 0.8190; 0.0688 0.6577 0.5703; 0.1839 0.6582 0.3222; 0.0668 0.6608 0.0681; 0.1190 0.3943 0.8760; 0.1344 0.3929 0.6256; 0.1190 0.3937 0.3762; 0.1345 0.4003 0.1273; 0.1755 0.1519 0.8295; 0.0673 0.1595 0.5683; 0.1839 0.1593 0.3216; 0.0688 0.1736 0.0778"}}, "notes_on_the_results": {"doubts": ["The methods disagree widely on the tetragonal phase's mean static permittivity: from 53.3 to 119.1.", "In every method the monoclinic cell lies 31 to 34% of the way from the pure phase to the tetragonal phase, so its permittivity can be far from an undistorted one's."]}, "run_times": ["one phase's search with PET-MAD, and its r²SCAN+rVV10 relaxations in our DFT code, 6 runs (96 atoms): 307 to 519 s each on 4 vCPUs (AMD EPYC).", "one phase's r²SCAN+rVV10 relaxations in our DFT code as a clamped film, with starts and steps from PET-MAD, 3 runs (96 atoms): 187 to 1,447 s each on 8 vCPUs (AMD EPYC, Intel Xeon).", "r²SCAN+rVV10 relaxations and responses to fields and strains, for 3 phases, in our DFT code (96 atoms): 4,174 s on 16 vCPUs (AMD EPYC).", "the phases relaxed again in r²SCAN, in our DFT code, with steps from PET-MAD (96 atoms): 154 s on 8 vCPUs (AMD EPYC).", "r²SCAN relaxations and responses to fields and strains, for 3 phases, in our DFT code (96 atoms): 2,175 s on 16 vCPUs (AMD EPYC).", "the phases relaxed again in PBEsol, in our DFT code, with steps from PET-MAD (96 atoms): 204 s on 8 vCPUs (AMD EPYC).", "PBEsol relaxations and responses to fields and strains, for 3 phases, in our DFT code (96 atoms): 2,220 s on 16 vCPUs (Intel Xeon).", "the phases relaxed again in LDA, in our DFT code, with steps from PET-MAD (96 atoms): 317 s on 8 vCPUs (AMD EPYC).", "LDA relaxations and responses to fields and strains, for 2 phases, in our DFT code (96 atoms): 1,505 s on 16 vCPUs (AMD EPYC).", "HSE06 single points in our DFT code, with a search for lower electronic states (96 atoms): 38 s on one H200."]}